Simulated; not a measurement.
{"formula": "C7H4Ag2O6S", "space_group": "P-1", "property": "effective masses", "method": {"name": "r²SCAN+rVV10 without spin–orbit coupling or phonons, as the bare bands' conductivity masses, averaged over each edge's carriers at 300 K", "program": "The DFT code and BoltzTraP2 26.3.1", "known_error": "We have no test on bands as narrow as its holes', whose masses depend strongly on the functional, and whose real carriers often hop as small polarons, while in our tests the electrons' masses of 12 semiconductors were 8% off HSE06's."}, "notes": ["A carrier's mass is the harmonic mean over directions.", "The distance to the next band is the least at one k-point, among the states within 0.1 eV of the edge.", "Coordinates of k are in the reciprocal axes of the conventional cell.", "The remaining notes are on the crystal's structure and ground state.", "r²SCAN+rVV10 puts Cu's and Ag's filled d levels too high, so such a compound's gap is typically 0.6 to 1.1 eV too narrow, and can close."], "caution": "Some of these results are doubtful; see the notes after them.", "values": {"electron_mass_mₑ": 2.3, "electron_masses_by_direction_mₑ": {"at 23° from [11−1]": 1.5, "at 20° from [1−11]": 2.8, "at 5° from [011]": 3.6}, "electron_density_of_states_mass_mₑ": 2.9, "effective_density_of_conduction_states_at_300_K_per_cm3": 1.2e+20, "conduction_bottom_at": "Γ", "distance_to_the_next_conduction_band_eV": 0.02, "hole_mass_mₑ": 4.6, "hole_masses_by_direction_mₑ": {"at 16° from [11−1]": 2.6, "at 10° from [101]": 5.4, "at 16° from [1−10]": 13}, "hole_density_of_states_mass_mₑ": 4.9, "effective_density_of_valence_states_at_300_K_per_cm3": 2.7e+20, "valence_top_at": "zone-boundary point k = (0.5, 0, 0)", "distance_to_the_next_valence_band_eV": 0.12}, "structure": {"cell": {"a": 6.888, "b": 7.39, "c": 9.668, "alpha": 70.23, "beta": 83.82, "gamma": 70.01}, "sites": [["Ag", "2i", 0.0412, 0.2449, 0.4403], ["Ag", "2i", 0.4176, 0.917, 0.426], ["H", "2i", 0.1409, 0.127, 0.2115], ["H", "2i", 0.2598, 0.3778, 0.7226], ["H", "2i", 0.3065, 0.2347, 0.9733], ["H", "2i", 0.4312, 0.7063, 0.0093], ["C", "2i", 0.0315, 0.328, 0.8467], ["C", "2i", 0.049, 0.1919, 0.1111], ["C", "2i", 0.1437, 0.2518, 0.9776], ["C", "2i", 0.1585, 0.7958, 0.8822], ["C", "2i", 0.1787, 0.6536, 0.1468], ["C", "2i", 0.2609, 0.8776, 0.743], ["C", "2i", 0.2707, 0.7165, 0.0128], ["O", "2i", 0.1167, 0.3821, 0.7135], ["O", "2i", 0.1844, 0.8995, 0.6212], ["O", "2i", 0.2244, 0.7381, 0.3768], ["O", "2i", 0.3068, 0.3808, 0.4054], ["O", "2i", 0.4169, 0.9234, 0.7541], ["O", "2i", 0.4674, 0.4338, 0.7371], ["S", "2i", 0.3218, 0.5775, 0.3091]], "relaxed_in": "r²SCAN+rVV10", "starting_structure": "a measured one from the Crystallography Open Database"}, "ground_state": {"method": "r²SCAN+rVV10", "program": "dft", "energy_above_hull_meV_per_atom": 236, "magnetic_order": "none"}, "notes_on_the_results": {"notes": ["HSE06 puts the conduction bottom near k = (0.15, 0.31, 0.61), so the electrons' masses may differ from these."]}, "run_times": {"this_property": ["r²SCAN+rVV10 single point with band energies, 5 runs (40 atoms, 24 k-points): from 19 s (bands at 71 k-points) to 48 s (bands at 320 k-points) on 16 vCPUs (AMD EPYC), summing to 3.0 min.", "BoltzTraP2, band interpolation and Boltzmann transport (40 atoms, 7 bands, 596 irreducible k-points): 10 s on 4 vCPUs (AMD EPYC).", "Together these used 49 vCPU-minutes."]}}